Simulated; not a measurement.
{"formula": "LiAgAl2Te4", "space_group": "I-4", "property": "spin–orbit splittings at the band edges", "method": {"name": "r²SCAN with spin–orbit coupling", "program": "dft", "known_error": "In our tests on 11 semiconductors with no atom heavier than tellurium, r²SCAN's split-off energies were typically 5% under the measured ones (in Carrier and Wei, arXiv:cond-mat/0403409), while its gaps are usually too narrow, and its spin splittings have had only one test against measurement (Sakano et al., arXiv:1205.3005)."}, "notes": ["The bands, and so the gap, were made self-consistent with spin–orbit coupling, with no atom moved.", "Coordinates of k are in the reciprocal axes of the conventional cell.", "The remaining notes are on the crystal's structure and ground state.", "r²SCAN+rVV10 puts Cu's and Ag's filled d levels too high, so such a compound's gap is typically 0.6 to 1.1 eV too narrow, and can close.", "With spin–orbit coupling a gap in r²SCAN+rVV10 is usually too narrow, so it needn't be nearer the real one than the gap without."], "structure": {"cell": {"a": 6.336, "c": 11.906}, "sites": [["Li", "2a", 0, 0, 0], ["Ag", "2c", 0, 0.5, 0.25], ["Al", "2b", 0, 0, 0.5], ["Al", "2d", 0, 0.5, 0.75], ["Te", "8g", 0.2316, 0.2538, 0.6228]], "relaxed_in": "r²SCAN+rVV10", "starting_structure": "a calculated one from the Open Quantum Materials Database"}, "values": {"r²SCAN_gap_without_the_coupling_eV": 2.44, "r²SCAN_gap_with_the_coupling_eV": 2.24, "valence_top_at": "near k = (0.01, 0, 0)", "conduction_bottom_at": "Γ", "valence_split_off_energy_eV": 0.68, "valence_spin_splitting_meV": 6, "valence_spin_splitting_coefficient_α_eV_Å": 0.23, "conduction_spin_splitting_meV": 0, "conduction_spin_splitting_coefficient_α_eV_Å": "under 0.05"}, "ground_state": {"method": "r²SCAN+rVV10", "program": "dft", "energy_above_hull_meV_per_atom": 0, "magnetic_order": "none"}, "notes_on_the_results": {"notes": ["Without the coupling, the valence edge at Γ has three levels within 124 meV. With it, the second pair of levels there lies 90 meV lower than the first, and the third 736 meV lower. That fits one threefold level which the crystal field has split, with a split-off energy of 684 meV, though the levels' orbitals weren't examined.", "Without the coupling, the conduction edge isn't a threefold level that lies clear of the other bands, so it gets no split-off energy.", "Spins at the valence edge: the band's two branches lie 6.5 meV apart. The edge lies 0.014 Å⁻¹ from Γ, where time reversal makes them meet, and 1.6 meV higher than the band there. Near Γ they part by 2αk, with a linear coefficient α of 0.23 eV Å across [0 0 1] and next to nothing along it. The spins turn the opposite way to k as k goes round the point, in Dresselhaus's pattern. Their component along any one axis makes up at most 50% of their squared length, with each direction of k weighted by its splitting squared. Rashba's pattern makes up 0% of the spins' squared length, with the same weights.", "Spins at the conduction edge: the band's two branches lie within 1 meV of each other. Near Γ they have no splitting that is linear in k, or one with a coefficient under 0.05 eV Å. The fit gives about 0.021, which is too small to be resolved here."]}, "run_times": {"this_property": ["r²SCAN single point, 2 runs (8 atoms): 8 s (36 k-points) and 18 s (200 k-points) on 4 vCPUs (Intel Xeon).", "r²SCAN single point with band energies, 2 runs (8 atoms, 36 k-points): 6 s (bands at 18 k-points) and 11 s (bands at 62 k-points) on 4 vCPUs (AMD EPYC).", "r²SCAN+SOC single point with band energies (8 atoms, 36 k-points, with a search for the band edges over many further k-points): 38 s on 16 vCPUs (Intel Xeon).", "Together these used 13 vCPU-minutes."]}}